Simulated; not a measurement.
{"formula": "C8H6ClN3O2S4", "space_group": "P-1", "property": "refractive index and optical absorption", "method": {"name": "r²SCAN+rVV10 by independent particles, moved to HSE06's gap, without excitons, local fields, phonons or spin–orbit coupling", "program": "dft", "known_error": "In our tests on three crystals of molecules or rare-gas atoms the refractive index was 6 to 9% too high, partly because their relaxed cells are denser than the measured ones."}, "notes": ["Local fields, which are strong in a molecule or a molecular ion, would lower the index most along its bonds, and can halve the birefringence, though they hardly changed a carbonate's.", "The onsets rest on HSE06's gap, which is too narrow in such crystals, and leave out excitons, which lower a real edge and so take back much of that error, or reverse it. In our two tests, that gap lay 0.3 and 0.4 eV above the measured edge of absorption.", "Coordinates of k are in the reciprocal axes of the conventional cell."], "caution": "The crystal's structure or ground state is in some doubt; see the notes after the results.", "values": {"refractive_index_at_long_wavelengths": 2.11, "electronic_permittivity": 4.45, "refractive_index_at_589_nm": 2.95, "refractive_index_at_589_nm_by_polarisation": {"at 36° from a": 1.69, "at 40° from c": 2.08, "at 23° from b": 4.35}, "birefringence_at_long_wavelengths": 0.976, "birefringence_at_589_nm": 2.652, "abbe_number": null, "onset_of_direct_absorption_at_1_per_μm_eV": 2.15, "onset_above_band_gap_eV": 0.01, "onset_of_direct_absorption_at_10_per_μm_eV": 2.2, "direct_absorption_at_589_nm_per_μm": 0, "efficiency_of_an_ideal_solar_cell_0.5_μm_thick_by_direct_absorption_percent": 16.4}, "structure": {"cell": {"a": 8.06, "b": 9.029, "c": 9.727, "alpha": 112.28, "beta": 95.73, "gamma": 100.8}, "sites": [["C", "2i", 0.015, 0.2409, 0.1983], ["C", "2i", 0.0772, 0.6962, 0.8885], ["C", "2i", 0.1961, 0.5178, 0.9376], ["C", "2i", 0.2126, 0.224, 0.7751], ["C", "2i", 0.2384, 0.6235, 0.5268], ["C", "2i", 0.2463, 0.37, 0.9132], ["C", "2i", 0.2514, 0.6527, 0.086], ["C", "2i", 0.4715, 0.1514, 0.4366], ["H", "2i", 0.1705, 0.5287, 0.5587], ["H", "2i", 0.1794, 0.728, 0.5559], ["H", "2i", 0.2438, 0.5725, 0.4066], ["H", "2i", 0.3368, 0.095, 0.3839], ["H", "2i", 0.4497, 0.9379, 0.5939], ["H", "2i", 0.4855, 0.2124, 0.5591], ["O", "2i", 0.3411, 0.6542, 0.1963], ["O", "2i", 0.4379, 0.7912, 0.7959], ["N", "2i", 0.0906, 0.1867, 0.2676], ["N", "2i", 0.0999, 0.547, 0.8325], ["N", "2i", 0.266, 0.0958, 0.7726], ["S", "2i", 0.1692, 0.8204, 0.0787], ["S", "2i", 0.365, 0.3513, 0.0604], ["S", "2i", 0.3709, 0.1109, 0.9298], ["S", "2i", 0.4537, 0.6961, 0.6334], ["Cl", "2i", 0.106, 0.2118, 0.6084]], "relaxed_in": "r²SCAN+rVV10", "starting_structure": "a measured one from the Crystallography Open Database"}, "ground_state": {"method": "r²SCAN+rVV10", "program": "dft", "energy_above_hull_meV_per_atom": 363, "magnetic_order": "none"}, "notes_on_the_results": {"notes": ["Every transition is moved up by 0.54 eV, which makes the least direct gap 2.15 eV, as in HSE06. That is also its band gap, to within 0.02 eV.", "The transition across r²SCAN+rVV10's least direct gap, at the zone-boundary point k = (0, 0.5, 0), is forbidden or nearly so: its Kane energy 2|p|²/m is under 0.01 eV. The first transition at that point whose mean Kane energy is 1 eV or more lies 0.22 eV higher. But absorption is strong just above that gap, so the transition across the least direct gap doesn't describe the edge.", "Some polarisation reaches 1 per μm at 2.15 eV, and each has done so by 2.59 eV. But they don't all reach it at once until 3.59 eV.", "Up to 9 eV, the mean ε₂, smoothed by 0.1 eV, has 6 peaks, of which the lowest in energy and the most prominent are 9.5 at 2.4 eV, 2.7 at 5.4 eV, 2.7 at 6.1 eV and 4.2 at 8.4 eV.", "The mean index doesn't rise from 656 nm to 486, where it is 2.51 and 1.04, so it has no Abbe number.", "Sunlight (AM1.5G) offers 11.8 mA/cm² above the band gap of 2.13 eV, of which a film 500 nm thick on a mirror, with no reflection at its front, absorbs 9.7. With only the radiative loss of a perfect absorber with that gap, a film's efficiency would be 16.4%.", "The remaining notes are on the crystal's structure and ground state.", "Its volume ends 5% smaller than in the measured structure from which it began. The calculation leaves out thermal and zero-point expansion.", "In our tests on crystals of molecules, so narrow a gap in r²SCAN+rVV10 was typically 25 to 40% narrower than HSE06's, which may itself be too narrow."]}, "run_times": {"this_property": ["HSE06 single point with band energies (48 atoms, 18 k-points, bands at 6 k-points): 44 s on 32 vCPUs (Intel Xeon).", "r²SCAN+rVV10 single point with independent-particle optics (48 atoms, 36 k-points, 234 bands, k·p interpolation between the k-points): 86 s on 16 vCPUs (Intel Xeon).", "r²SCAN+rVV10 single point with independent-particle optics (48 atoms, 36 k-points, 1 k-point for the optics, 67 empty bands): 52 s on 16 vCPUs (Intel Xeon).", "Together these used 60 vCPU-minutes."]}}